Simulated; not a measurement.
{"reaction": "Ge(NMe2)(OH)3 → Ge(OH)3 + NMe2", "what": "Loss of NMe2 from (dimethylamino)trihydroxygermane as a radical, in the gas", "ligands": {"NMe2": "dimethylamido", "OH": "hydroxo"}, "about": "Each species is calculated as one uncharged molecule in vacuum, in its lowest form found, whatever its form in a real solid, liquid or vapour. Molecules are chosen to fill series, and some have never been made.", "series": ["Loss of NMe2 from M(NMe2)(OH)3 as a radical, in the gas", "Loss of X from Ge(OH)3X as a radical, in the gas", "Loss of NMe2 from Ge(NMe2)Z3 as a radical, in the gas", "Loss of NMe2 from Ge(NMe2)ₙ(OH)₄₋ₙ as a radical, in the gas"], "method": {"program": "The DFT code, in Gaussian basis sets, with all electrons and scalar relativity (X2C).", "structures": "Shapes, conformers and spins were searched with the learned potential OrbMol-v2. The lowest few of each spin were then relaxed in PBE0-D3(BJ), which also gave the harmonic vibrations. That used x2c-TZVPPall on C and H, and the energies' basis on other atoms.", "energies": "Single points on those structures, each with a search for lower electronic states, in x2c-TZVPPall (quadruple zeta from K on) with added diffuse functions, and with no counterpoise correction. Open shells are unrestricted, and so is a singlet where that lowers it. Each species has the spin that is lowest in ωB97M-V, which is the main method. ωB97M(2) is a double hybrid.", "CCSD(T)": "On restricted Hartree–Fock orbitals, in x2c-TZVPPall, plus MP2's change on going to x2c-QZVPPall with added diffuse functions. Hf to Hg instead have cc-pwCVTZ-PP and cc-pwCVQZ-PP, with core potentials. The valence is correlated, with any shells just under it, and the rest is frozen. It isn't extrapolated to a complete basis.", "thermal_terms": "An ideal gas at 1 bar, of rigid rotors with PBE0-D3(BJ)'s unscaled harmonic vibrations. The entropy of modes under about 100 cm⁻¹ is damped by Grimme's formula. Only one conformer counts, so entropies and free energies of floppy molecules are rough. All the methods share these terms, and the spin–orbit shift.", "charges_and_bond_orders": "Intrinsic charges and spin populations come from the DFT code's own form of intrinsic atomic orbitals, and bond orders are Wiberg–Mayer indices in similar orbitals.", "spin_orbit_coupling": "Only degenerate radicals' first-order lowering is counted, from their PBE0 orbitals, or for a free atom from the DFT code's built-in PBE atom."}, "check_against_measurements": "This reaction counts as unchecked, as the check had too few cases like it. On 36 measured main-group bond enthalpies (nearly all to H, halogens or alkyls, and none of them to Ga or In), ωB97M-V is off by a mean of 10 kJ/mol (3.1%), and passes the marks that were set beforehand.", "check_of_the_search": "Of 139 random reactions that were searched again, with 2.5 times the effort and other random starts, 0 of 263 species and 2 of 32 saddles came out over 4 kJ/mol lower. The largest fall in a barrier was 41 kJ/mol (13%). The reaction enthalpies moved by a mean of 0.1 kJ/mol (0.04%). That leaves out 1 whose repeat hadn't ended.", "products_less_reactants": {"enthalpy_at_298_K_kJ_per_mol": {"ωB97M-V": 313.9, "PBE0-D3(BJ)": 300.6, "r²SCAN-D4": 282.9, "ωB97M(2)": 327.1, "CCSD(T)": 333.2}, "agreement": "The 5 values agree on its sign. They span 50 kJ/mol, or 16% of ωB97M-V's.", "its_parts_kJ_per_mol": {"ωB97M-V electronic energy": 328.8, "spin–orbit shift": 0.0, "PBE0-D3(BJ) zero-point energy": -18.6, "heating to 298 K": 3.7}, "PBE0-D3(BJ)_entropy_at_298_K_J_per_mol_K": 194, "ωB97M-V_Gibbs_energy_at_1_bar_kJ_per_mol": {"298 K": 256, "500 K": 217, "700 K": 179}, "D3(BJ)_dispersion's_part_of_PBE0's_value_kJ_per_mol": 11.9}, "the_broken_bond_in_PBE0-D3(BJ)": {"ligand": "NMe2", "distances_Å": {"Ge–N": 1.796}, "bond_order": 0.86, "relaxed_force_constant_N_per_m": 360, "ligand's_intrinsic_charge_e": -0.3, "ligand's_Bader_charge_e": -0.5, "electronic_energy_to_part_the_unrelaxed_fragments_kJ_per_mol": 324, "their_relaxation_afterwards_kJ_per_mol": {"the rest": -7, "the ligand": -2}}, "ceilings_on_the_rate": {"method": "A rough ceiling, as no path was searched: the equilibrium constant, times the rate at which the two products would rejoin if every collision of hard spheres 5 Å across did so, and at most kT/h. A barrier to rejoining, a change of spin or the need to line up makes the real rate lower, perhaps by powers of ten. It's the forward rate alone, in the high-pressure limit, so a small molecule at a reactor's pressure can be far slower, and a surface far faster. The rates aren't checked against measurements, and an error of 10 kJ/mol changes one 8-fold at 300 °C. The methods share their entropies, whose error can be tenfold too, and isn't in the spread.", "200 °C": {"log10_of_the_rate_per_s": {"ωB97M-V": -14.7, "PBE0-D3(BJ)": -13.2, "r²SCAN-D4": -11.3, "ωB97M(2)": -16.1, "CCSD(T)": -16.8}, "spread_across_methods_in_powers_of_ten": 5.5, "in_ωB97M-V": {"set_by": "the products' parting", "ΔH_kJ_per_mol": 313, "log10_of_the_prefactor_of_exp(−ΔH/RT)_per_s": 19.9}}, "300 °C": {"log10_of_the_rate_per_s": {"ωB97M-V": -8.7, "PBE0-D3(BJ)": -7.5, "r²SCAN-D4": -5.9, "ωB97M(2)": -9.9, "CCSD(T)": -10.5}, "spread_across_methods_in_powers_of_ten": 4.6, "in_ωB97M-V": {"set_by": "the products' parting", "ΔH_kJ_per_mol": 312, "log10_of_the_prefactor_of_exp(−ΔH/RT)_per_s": 19.7}}, "400 °C": {"log10_of_the_rate_per_s": {"ωB97M-V": -4.5, "PBE0-D3(BJ)": -3.5, "r²SCAN-D4": -2.1, "ωB97M(2)": -5.5, "CCSD(T)": -6.0}, "spread_across_methods_in_powers_of_ten": 3.9, "in_ωB97M-V": {"set_by": "the products' parting", "ΔH_kJ_per_mol": 311, "log10_of_the_prefactor_of_exp(−ΔH/RT)_per_s": 19.6}}}, "species": [{"species": "Ge(NMe2)(OH)3", "name": "(dimethylamino)trihydroxygermane", "formula": "C2H9GeNO3", "spin": "singlet", "starts_relaxed": {"by the learned potential": 32, "by DFT, until clearly higher": 2}, "in_PBE0-D3(BJ)": {"bonds_to_the_centre": [{"ligand": "NMe2", "count": 1, "distances_Å": {"Ge–N": 1.796}, "bond_order": 0.86, "relaxed_force_constant_N_per_m": 360, "ligand's_intrinsic_charge_e": -0.3}, {"ligand": "OH", "count": 3, "distances_Å": {"Ge–O": 1.765}, "bond_order": 0.77, "relaxed_force_constant_N_per_m": 394, "ligand's_intrinsic_charge_e": -0.44}], "angles_degrees": {"N–Ge–O": [105, 110, 118], "O–Ge–O": [102, 108, 114]}, "centre's_charge_e": {"intrinsic": 1.6, "Bader": 2.42}, "dipole_moment_D": 0.94, "highest_filled_level_eV": -6.65, "orbital_gap_eV": 6.06, "zero_point_energy_kJ_per_mol": 326.1, "entropy_at_298_K_J_per_mol_K": 426, "strongest_harmonic_infrared_bands_[cm⁻¹,km/mol]": [[710, 198], [735, 128], [943, 138], [2987, 161], [3908, 154]], "atoms_Å": "Ge 0.000 0.000 0.000; C 1.447 -1.619 -1.744; N 0.136 -1.118 -1.399; C -0.750 -0.968 -2.532; H 1.970 -0.974 -2.464; H 2.069 -1.710 -0.853; H 1.359 -2.615 -2.192; H -1.714 -0.579 -2.209; H -0.917 -1.944 -3.000; H -0.341 -0.296 -3.300; O 0.805 1.566 -0.113; H 1.488 1.650 0.556; O 0.771 -0.711 1.419; H 0.435 -1.585 1.622; O -1.721 0.296 0.193; H -1.881 1.155 0.587"}}, {"species": "Ge(OH)3", "name": "trihydroxogermanium", "formula": "H3GeO3", "spin": "doublet", "⟨S²⟩_in_ωB97M-V": 0.754, "starts_relaxed": {"by the learned potential": 32, "by DFT, until clearly higher": 5}, "in_PBE0-D3(BJ)": {"bonds_to_the_centre": [{"ligand": "OH", "count": 3, "distances_Å": {"Ge–O": 1.774}, "bond_order": 0.86, "relaxed_force_constant_N_per_m": 356, "ligand's_intrinsic_charge_e": -0.41}], "angles_degrees": {"O–Ge–O": [106, 107]}, "centre's_charge_e": {"intrinsic": 1.23, "Bader": 1.81}, "centre's_intrinsic_spin_population": 0.6, "dipole_moment_D": 1.75, "highest_filled_level_eV": -6.62, "orbital_gap_eV": 3.34, "zero_point_energy_kJ_per_mol": 104.8, "entropy_at_298_K_J_per_mol_K": 341, "strongest_harmonic_infrared_bands_[cm⁻¹,km/mol]": [[103, 74], [165, 206], [689, 267], [896, 196], [3886, 263]], "atoms_Å": "Ge 0.000 0.000 0.000; O 0.517 -0.869 1.458; H -0.095 -0.758 2.190; O 1.393 0.018 -1.099; H 1.736 -0.862 -1.277; O -0.280 1.682 0.490; H -0.374 2.276 -0.258"}}, {"species": "NMe2", "name": "dimethylaminyl radical", "formula": "C2H6N", "smiles": "C[N]C", "spin": "doublet", "⟨S²⟩_in_ωB97M-V": 0.754}], "run_times": ["search over shapes, conformers and spins, with the learned potential OrbMol-v2, 3 runs (7 to 16 atoms): 11 to 120 s each on 4 vCPUs (AMD EPYC).", "PBE0-D3(BJ) relaxations and vibrations, in the DFT code (16 atoms): 193 s on 8 vCPUs (AMD EPYC).", "single points in four functionals, with PBE0's charges and bond orders, in the DFT code (16 atoms): 90 s on 8 vCPUs (AMD EPYC).", "PBE0-D3(BJ) relaxations and vibrations, in the DFT code, 2 runs (7 to 9 atoms): 16 to 316 s each on 4 vCPUs (AMD EPYC).", "single points in four functionals, with PBE0's charges and bond orders, in the DFT code, 2 runs (7 to 9 atoms): 31 to 36 s each on 4 vCPUs (AMD EPYC).", "CCSD(T) in a triple-zeta basis, and MP2 in a quadruple-zeta one, in the DFT code (16 atoms): 230 s on 16 vCPUs (AMD EPYC).", "CCSD(T) in a triple-zeta basis, and MP2 in a quadruple-zeta one, in the DFT code, 2 runs (7 to 9 atoms): 28 to 78 s each on 8 vCPUs (AMD EPYC).", "PBE0-D3(BJ) single points of the two unrelaxed fragments, in the DFT code (7 atoms): 9 s on 4 vCPUs (AMD EPYC)."]}